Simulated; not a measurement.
{"formula": "LaCuSe2", "space_group": "P2_1/c", "property": "band gap", "method": {"name": "HSE06, without phonons or spin–orbit coupling, but for the values that name the coupling", "program": "dft", "known_error": "In our tests on 80 compounds of Cu or Ag, HSE06 missed the measured gap by 0.35 eV on average, and was usually too narrow."}, "notes": ["The change that spin–orbit coupling makes to the gap is from HSE06 made self-consistent with it.", "Coordinates of k are in the reciprocal axes of the conventional cell.", "The remaining notes are on the crystal's structure and ground state.", "A crystal with this formula and space group has been made, but this one began from another, predicted structure, and needn't have the same arrangement of atoms."], "caution": "The crystal's structure or ground state is in some doubt; see the notes after the results.", "values": {"band_gap_eV": 0.69, "gap_type": "direct", "valence_top_at": "zone-boundary point k = (0.5, 0, 0)", "conduction_bottom_at": "zone-boundary point k = (0.5, 0, 0)", "least_direct_gap_eV": 0.69, "band_gap_with_spin_orbit_eV": 0.65, "gap_type_with_spin_orbit": "indirect", "valence_top_with_spin_orbit_at": "Γ", "least_direct_gap_with_spin_orbit_eV": 0.69}, "structure": {"cell": {"a": 6.796, "b": 7.114, "c": 8.148, "beta": 107.51}, "sites": [["La", "4e", 0.2704, 0.2143, 0.4436], ["Cu", "4e", 0.2411, 0.7363, 0.6755], ["Se", "4e", 0.06, 0.7079, 0.8828], ["Se", "4e", 0.5004, 0.0084, 0.2294]], "relaxed_in": "r²SCAN+rVV10", "starting_structure": "a calculated one from the Alexandria database"}, "ground_state": {"method": "r²SCAN+rVV10", "program": "dft", "energy_above_hull_meV_per_atom": 46, "band_gap_eV": 0.21, "magnetic_order": "none"}, "notes_on_the_results": {"notes": ["The remaining notes are on the crystal's structure and ground state.", "The crystal's relaxation moved far from the starting structure.", "The crystal lies 46 meV per atom above another structure of this formula, a measured one (COD 1532579) in space group P2_1/c too but with its atoms arranged differently."]}, "run_times": {"this_property": ["HSE06 single point with band energies, 4 runs (16 atoms): from 23 s (12 k-points, bands at 3 k-points) to 55 s (40 k-points, bands at 2 k-points) on 16 vCPUs (AMD EPYC), summing to 2.6 min.", "HSE06 single point, 2 runs (16 atoms): 21 s (12 k-points) and 38 s (40 k-points) on 16 vCPUs (AMD EPYC).", "r²SCAN+SOC single point with band energies (16 atoms, 30 k-points, with a search for the band edges over many further k-points): 41 s on 16 vCPUs (AMD EPYC).", "HSE06+SOC single point with band energies, 2 runs (16 atoms, 12 k-points): 85 s (bands at 1 k-point) and 2.2 min (bands at 5 k-points) on 32 vCPUs (AMD EPYC).", "r²SCAN single point (16 atoms, 24 k-points): 15 s on 4 vCPUs (AMD EPYC).", "r²SCAN single point (16 atoms, 120 k-points): 12 s on 16 vCPUs (AMD EPYC).", "r²SCAN single point with band energies, 2 runs (16 atoms, 60 k-points): 12 s (bands at 17 k-points) and 28 s (bands at 131 k-points) on 16 vCPUs (AMD EPYC).", "Together these used 3.3 vCPU-hours."]}}